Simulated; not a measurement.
{"series": "Core levels of the compounds M(EtCp)2, as free molecules", "what_changes": "the central atom M", "about": "These values are gathered from the members' own records, and the series may have further members that aren't given here. A pair of members is compared in the methods that have both. The methods disagree on it if two put it in opposite orders, each by more than any stated margin, and it's otherwise too close to tell if one is within that margin. Signs are counted likewise. A percentage is null where the mean size is within the margin. Agreement between methods doesn't show that they're right.", "quantities": [{"quantity": "C 1s binding energy from the vacuum level, in eV", "methods_and_checks": ["Plane-wave PAW DFT in VASP 6.6.1, as the difference of total energies with and without a core hole, corrected on a surface for the hole's periodic images. Each functional takes the same structure, which r²SCAN+rVV10 in our DFT code relaxed, mostly from a learned potential's proposal. Each element's binding energies are tied to one measured line, so the functionals' agreement on their size shows little, and it's their changes between members that test them. The runs have a frozen core, and on our test molecules r²SCAN's 2p shifts of Al, Si, P and S were on average 6 to 7% larger than all-electron PySCF's, by up to 0.6 eV, and some metals' were off by as large a share or more. A small shift whose initial- and final-state parts nearly cancel can be off by a larger one. A member with unlike atoms of an element gives the sort that its note names. Unless the quantity names an element, that atom can be of another element from one member to the next, as the one that binds comes first. Outside metals each face has its own zero, its vacuum level, so a change of binding energy between faces includes that of their potentials, and spectra wouldn't show it as it stands. Members can differ in their site and coverage, and their own records have the known errors."], "members": [{"member": "Mg(EtCp)2", "note": "1s of C bonded to H, 2 C and Mg; only 4 of the 8 such atoms; its sort is unchecked against measurements", "r²SCAN": 289.63, "HSE06": 289.67, "RPBE": 289.55, "PBEsol": 289.74}, {"member": "Ru(EtCp)2", "note": "1s of C bonded to H, 2 C and Ru; only 4 of the 8 such atoms; its sort is unchecked against measurements", "r²SCAN": 289.76, "HSE06": 289.85, "RPBE": 289.69, "PBEsol": 289.9}], "agreement": {"margin": 0.1, "all methods": {"on_each_member's_sign": {"agree": 2, "disagree": 0}, "on_each_pair's_order": {"agree": 1, "disagree": 0}}, "HSE06 against r²SCAN": {"on_each_member's_sign": {"agree": 2, "disagree": 0}, "on_each_pair's_order": {"agree": 1, "disagree": 0}, "mean_difference": 0.065, "mean_absolute_difference_as_percent_of_the_mean_size": 0.0, "mean_absolute_difference_in_changes_between_members_as_percent_of_their_mean_size": 38.5}, "RPBE against r²SCAN": {"on_each_member's_sign": {"agree": 2, "disagree": 0}, "on_each_pair's_order": {"agree": 1, "disagree": 0}, "mean_difference": -0.075, "mean_absolute_difference_as_percent_of_the_mean_size": 0.0, "mean_absolute_difference_in_changes_between_members_as_percent_of_their_mean_size": 7.7}, "PBEsol against r²SCAN": {"on_each_member's_sign": {"agree": 2, "disagree": 0}, "on_each_pair's_order": {"agree": 1, "disagree": 0}, "mean_difference": 0.125, "mean_absolute_difference_as_percent_of_the_mean_size": 0.0, "mean_absolute_difference_in_changes_between_members_as_percent_of_their_mean_size": 23.1}}}]}